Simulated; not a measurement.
{"material": "amorphous Y₂O₃", "defect": "Al in place of Y", "method": "These results are calculated by density functional theory, in the hybrid HSE06 unless a key names another functional. The film is modelled by 6 periodic cells, with no surface, which were chosen from 12 for a low energy and a wide gap. First the learned potential PET-MAD-S 1.6 quenched them from the melt at about 600 K/ps, with springs to keep hot anions from pairing. r²SCAN then aged each by keeping whichever of over 100 local disturbances lowered it, and r²SCAN+rVV10 relaxed it to zero stress. Plain r²SCAN then relaxed its atoms once more. Each site is a random Y atom of a cell. The film only relaxes about the defect, and isn't melted or annealed with it, so an impurity that was there during growth may be bonded otherwise. Our plane-wave PAW DFT code relaxed each charge at fixed volume and spin, first in r²SCAN (500 eV) from distorted starts and from the neighbouring charges' structures, and then in HSE06 (450 eV) from the best of those, at the k-point (¼, ¼, ¼), with Γ too for the band edges. Spin–orbit coupling and zero-point motion are left out. Charged cells have Kumagai and Oba's correction, and vertical levels that of Gake et al., both in our own code, with the film's dielectric constants from perturbation theory in r²SCAN, at Γ in one to three of its cells.", "known_error": "In our tests, mostly on vacancies, H and main-group guests in oxides and nitrides, a site's thermodynamic level in HSE06 moved by 0.05 eV in VASP at the same structures (root mean square), by 0.2 in a cell four times as large, and by 0.2 with 60% more starts, which moved a mean of six sites by 0.1. Most hardly moved, and a few by 1 eV or more. Those starts moved HSE06's vertical levels by 0.4 eV, and formation energies in both HSE06 and r²SCAN by 0.2, apart from two sites in Si₃N₄. Where we compared them, HSE06's gaps of such cells lay from about 1.5 eV under measured ones (SiO₂ and AlN) to about 1 over (Nb₂O₅), so whether a level near an edge is in a real film's gap isn't settled.", "check_against_measurements": "In HSE06, eleven vertical levels in amorphous oxides were 0.9 eV from measured absorption, photoemission and detrapping energies (root mean square), which misses our bar of 0.6, though an absorption also has the attraction that these leave out. The error in a change was 1.2 eV, against 2.1 for predicting none. HSE06's thermodynamic levels in two silicate glasses failed against redox potentials in melts: under 80% of pairs were in order, and changes were worse than predicting none. A melt compensates each charge and these cells don't, and the errors follow the defect's charge, by about 1 eV for each unit.", "definitions": "A level is the Fermi level at which two relaxed charges are equal in energy, whatever barrier lies between them. A vertical level keeps the atoms of its first charge, and has no attraction between electron and hole. Each method's edges are its own highest filled and lowest empty levels of the same cell with nothing added. They can be tail states, and they and the film's own traps can lie on the miscoordinated atoms that a fast quench leaves. U is the level at which a charge gains an electron less that at which it loses one. It is given only at sites where every carrier is on or beside the defect, and the spin on the Al changes in both steps with no bond between anions made or broken, so its mean needn't be the difference of the mean levels. A carrier counts as spread if under about half of it lies in a sphere of 15 atoms' volume. So small a cell can't hold a shallow, hydrogen-like state. A state with no unpaired electron is spin-restricted. Each method has its own state of each charge, which is the lowest that it found, except that one with a spread carrier has to be 0.7 eV lower to count, and one with a carrier trapped elsewhere 0.5 eV. Charges that weren't tried can be lower, as the film itself can trap further carriers. A bond is any contact within 0.45 Å of the covalent radii's sum that no third atom bridges at over 80°. Formation energies have the Fermi level at the method's own valence edge, and exchange atoms with fcc Al and hcp Y. They leave out what the glass itself gained, where undoing the defect shows a gain. If the Al held all the change, its formal valence would be the charge plus 3. An atom's spin or share is that in its Voronoi cell.", "charges_tried": ["+1", "0", "−1"], "site": "1 of 6", "place_angstrom": [2.21, 6.3, 8.28], "bonds_of_the_Y_that_was_there_in_r2scan": "O at 2.10, O at 2.21, O at 2.22, O at 2.27, O at 2.30 Å", "the_host_cells_atoms_by_number_of_bonds_in_r2scan": {"O": {"3": 5, "4": 50, "5": 8}, "Y": {"5": 7, "6": 25, "7": 10}}, "structure_before_relaxing_made_from_the_r2scan_host": {"lattice_angstrom": [[11.447, -0.63, -0.244], [-0.638, 11.466, -0.022], [-0.244, -0.023, 11.673]], "positions_angstrom": {"O1": [-1.3, 8.05, 9.41], "O2": [4.0, 6.81, 1.07], "O3": [8.8, 2.86, 5.85], "O4": [5.78, 7.63, 10.73], "O5": [1.81, 8.59, 10.9], "O6": [0.43, 0.44, 5.36], "O7": [6.65, 5.48, 5.06], "O8": [5.07, 10.52, 9.45], "O9": [8.83, 3.55, 8.6], "O10": [-0.7, 9.16, 1.56], "O11": [3.19, 5.46, 10.07], "O12": [2.24, 10.98, 5.9], "O13": [8.28, -0.29, 6.14], "O14": [6.26, 0.09, 3.66], "O15": [3.52, 0.38, 0.17], "O16": [0.03, 3.44, 5.48], "O17": [-0.06, -0.43, 8.0], "O18": [3.64, 8.21, 5.31], "O19": [1.57, 3.21, 3.0], "O20": [1.84, 8.87, 2.62], "O21": [0.8, 0.23, 2.47], "O22": [4.72, 2.77, 2.0], "O23": [3.01, 5.08, 6.77], "O24": [7.94, 8.95, 0.89], "O25": [8.37, 0.71, 9.54], "O26": [5.53, 4.9, 7.53], "O27": [2.99, 2.26, 8.83], "O28": [9.39, 0.52, 3.33], "O29": [6.64, 1.1, 11.92], "O30": [5.51, 8.12, 3.34], "O31": [0.7, 2.22, -0.08], "O32": [1.08, 6.11, 1.84], "O33": [-0.35, 8.97, 4.67], "O34": [5.81, 2.56, 5.43], "O35": [0.27, 5.18, 10.81], "O36": [4.89, 10.85, 6.35], "O37": [9.27, 5.97, 3.02], "O38": [9.59, -0.06, 0.45], "O39": [6.35, 5.49, 1.85], "O40": [11.61, 1.63, 8.48], "O41": [9.11, 3.28, -0.02], "O42": [0.09, 5.55, 8.01], "O43": [2.23, 10.83, 8.69], "O44": [5.15, 9.82, 0.6], "O45": [5.81, 1.82, 8.56], "O46": [5.98, 4.23, 10.79], "O47": [6.59, 8.0, 6.32], "O48": [10.36, 3.0, 2.43], "O49": [-0.21, 10.53, -0.76], "O50": [1.36, 8.22, 7.58], "O51": [3.91, 5.42, 4.12], "O52": [2.92, 2.34, 5.83], "O53": [8.22, 9.22, 4.02], "O54": [7.69, 6.01, 8.68], "O55": [8.14, 9.51, 9.65], "O56": [3.49, 0.3, 3.05], "O57": [7.76, 3.11, 3.06], "O58": [9.33, 6.18, -0.13], "O59": [0.42, 6.11, 4.71], "O60": [4.09, 7.62, 8.34], "O61": [9.28, 5.51, 5.91], "O62": [2.62, 3.92, 0.46], "O63": [9.37, 8.07, 6.42], "Y64": [1.16, 10.48, 4.11], "Y65": [1.22, 10.2, 0.86], "Y66": [7.77, 1.39, 4.68], "Y67": [0.34, 4.14, 1.16], "Y68": [1.62, 0.89, 7.28], "Y69": [4.86, 6.48, 6.02], "Y70": [3.28, 9.46, 7.07], "Y71": [6.36, 11.52, 7.91], "Y72": [11.13, 6.74, 6.16], "Y73": [5.57, 5.92, 9.46], "Y74": [9.8, 5.29, 9.64], "Y75": [4.41, 0.82, 4.96], "Y76": [7.59, 4.46, 6.9], "Y77": [2.62, 1.95, 1.62], "Y78": [8.35, 4.93, 1.28], "Y79": [1.99, 4.41, 4.89], "Y80": [5.32, 0.27, 1.66], "Y81": [4.69, 4.58, 0.61], "Y82": [-2.12, 10.66, 2.46], "Y83": [8.75, 1.7, 1.48], "Y84": [0.02, 1.93, 3.84], "Y85": [0.39, 9.52, 9.13], "Y86": [10.55, 3.02, 7.24], "Y87": [8.13, 7.09, 4.72], "Y88": [9.85, 4.14, 4.25], "Y89": [2.1, 6.53, 0.02], "Y90": [10.53, 0.22, 10.05], "Y91": [3.43, 7.42, 3.22], "Y92": [7.4, 2.61, 10.11], "Y93": [9.57, 10.1, 5.76], "Y94": [6.12, 7.79, 1.3], "Y95": [7.08, 10.56, -0.57], "Y96": [4.32, 3.16, 7.29], "Y97": [4.16, 0.7, 9.82], "Y98": [1.54, 3.42, 10.1], "Y99": [4.05, 8.82, 10.4], "Y100": [8.08, 8.0, 8.1], "Y101": [6.09, 9.63, 4.83], "Y102": [5.78, 4.07, 3.63], "Y103": [9.33, 8.27, 11.15], "Y104": [-0.12, 7.55, 2.96], "Al105": [2.21, 6.3, 8.28]}}, "gap_in_hse06_ev": 5.4, "gap_in_r2scan_ev": 4.39, "levels": [{"charges": "+1/0", "above_valence_edge_in_hse06_ev": 0.67, "below_conduction_edge_in_hse06_ev": 4.74, "above_valence_edge_in_r2scan_ev": 0.06, "notes_on_hse06": ["Here the spin changes on the atoms beside the Al, and hardly on the Al itself."]}, {"charges": "0/−1", "above_valence_edge_in_hse06_ev": 5.06, "below_conduction_edge_in_hse06_ev": 0.34, "above_valence_edge_in_r2scan_ev": 4.26, "notes_on_hse06": ["Here a carrier lies mainly on the film's atoms beyond the defect's first neighbours at charge −1, in a trap that the film has anyway or that the defect made."]}], "vertical_levels": [{"from_charge": "+1", "to_charge": "0", "above_valence_edge_in_hse06_ev": 2.63, "below_conduction_edge_in_hse06_ev": 2.78}], "states_in_hse06": [{"charge": "+1", "unpaired_electrons": 1, "carriers": "on or beside the defect", "lowest_of_the_charges_tried_at_fermi_levels": "below 0.67 eV", "formation_energy_in_r2scan_ev": 0.63, "correction_included_in_hse06_ev": -0.09, "bonds_of_the_added_Al": "O at 1.80, O at 1.80, O at 1.84, O at 1.91, O at 2.04 Å", "atoms_with_most_spin": [{"atom": "O42", "spin": 0.74, "from_the_added_atom_angstrom": 2.0, "bonds": "Al at 2.04, Y at 2.38, Y at 2.58, Y at 2.88 Å"}, {"atom": "O23", "spin": 0.21, "from_the_added_atom_angstrom": 1.8, "bonds": "Al at 1.80, Y at 2.27, Y at 2.53, Y at 2.60 Å"}], "other_minima": [{"uncorrected_energy_over_this_in_hse06_ev": -0.09, "unpaired_electrons": 1, "carriers": "some trapped elsewhere in the film"}, {"uncorrected_energy_over_this_in_hse06_ev": 0.1, "unpaired_electrons": 1}, {"uncorrected_energy_over_this_in_hse06_ev": 0.44, "unpaired_electrons": 1}], "unpaired_electrons_tried_in_either_method": [1], "starts": {"HSE06": 4, "r²SCAN": 12}, "largest_force_ev_per_angstrom": 0.032, "relaxed_positions_of_atoms_that_moved_over_0.15_angstrom": {"O1": [-1.34, 7.94, 9.57], "O4": [5.63, 7.56, 10.7], "O11": [2.92, 5.69, 9.76], "O17": [0.05, -0.57, 7.95], "O23": [2.89, 5.22, 6.85], "O32": [0.93, 6.19, 1.67], "O33": [-0.19, 8.93, 4.77], "O35": [0.08, 5.17, 10.73], "O37": [9.34, 6.0, 3.17], "O41": [8.94, 3.43, -0.05], "O42": [0.82, 5.21, 8.03], "O46": [5.66, 4.11, 10.61], "O50": [1.48, 7.89, 7.8], "O58": [9.01, 6.31, 0.02], "O60": [4.07, 7.45, 8.14], "O61": [9.54, 5.38, 6.13], "O62": [2.61, 4.03, 0.32], "Y72": [11.32, 6.73, 6.12], "Y74": [9.48, 5.23, 9.96], "Y78": [8.38, 4.94, 1.5], "Y87": [8.25, 7.11, 4.82], "Y89": [2.04, 6.55, -0.12], "Y98": [1.51, 3.58, 9.91], "Al105": [2.48, 6.38, 8.16]}}, {"charge": "0", "unpaired_electrons": 0, "lowest_of_the_charges_tried_at_fermi_levels": "above 0.67 eV and below 5.06 eV", "formation_energy_in_r2scan_ev": 0.69, "bonds_of_the_added_Al": "O at 1.75, O at 1.77, O at 1.80, O at 1.80 Å", "unpaired_electrons_tried_in_either_method": [0], "starts": {"HSE06": 1, "r²SCAN": 12}, "largest_force_ev_per_angstrom": 0.013, "relaxed_positions_of_atoms_that_moved_over_0.15_angstrom": {"O1": [-1.25, 7.92, 9.33], "O4": [5.65, 7.53, 10.81], "O5": [1.81, 8.73, 10.99], "O6": [0.45, 0.62, 5.37], "O9": [8.62, 3.42, 8.57], "O10": [-0.67, 9.08, 1.41], "O11": [2.71, 5.73, 9.76], "O17": [0.06, -0.66, 7.79], "O20": [1.83, 9.02, 2.71], "O21": [0.88, 0.37, 2.36], "O23": [2.86, 5.34, 6.92], "O27": [2.89, 2.32, 8.97], "O31": [0.64, 2.42, -0.06], "O32": [1.21, 6.31, 1.97], "O33": [-0.67, 9.58, 4.15], "O35": [0.06, 5.31, 11.05], "O41": [8.88, 3.32, -0.07], "O42": [-0.17, 5.16, 8.28], "O45": [5.7, 1.72, 8.53], "O46": [5.67, 4.17, 10.51], "O50": [1.53, 7.87, 7.84], "O52": [2.96, 2.43, 5.97], "O53": [8.07, 9.17, 3.98], "O55": [8.0, 9.36, 9.58], "O56": [3.53, 0.53, 3.13], "O58": [9.03, 6.19, -0.23], "O59": [0.4, 6.25, 4.89], "O62": [2.61, 4.08, 0.33], "O63": [9.62, 7.95, 6.27], "Y64": [1.2, 10.71, 4.04], "Y67": [0.49, 4.29, 1.3], "Y72": [11.14, 6.28, 6.65], "Y73": [5.72, 6.0, 9.35], "Y74": [9.64, 5.13, 9.69], "Y76": [7.51, 4.35, 6.8], "Y79": [1.99, 4.47, 5.04], "Y86": [10.35, 2.76, 7.26], "Y89": [2.01, 6.64, -0.06], "Y90": [10.55, 0.36, 10.26], "Y92": [7.23, 2.54, 10.11], "Y93": [9.66, 10.06, 5.61], "Y96": [4.24, 3.21, 7.5], "Y98": [1.33, 3.71, 9.95], "Y100": [8.26, 7.98, 7.96], "Y104": [-0.09, 7.7, 3.07], "Al105": [2.68, 6.54, 8.21]}}, {"charge": "−1", "unpaired_electrons": 1, "carriers": "some trapped elsewhere in the film", "lowest_of_the_charges_tried_at_fermi_levels": "above 5.06 eV", "formation_energy_in_r2scan_ev": 4.95, "correction_included_in_hse06_ev": 0.24, "bonds_of_the_added_Al": "O at 1.75, O at 1.76, O at 1.79, O at 1.80 Å", "atoms_with_most_spin": [{"atom": "Y83", "spin": 0.29, "from_the_added_atom_angstrom": 8.7, "bonds": "O at 2.17, O at 2.18, O at 2.24, O at 2.35, O at 2.36 Å"}, {"atom": "Y80", "spin": 0.23, "from_the_added_atom_angstrom": 7.5, "bonds": "O at 2.25, O at 2.27, O at 2.33, O at 2.38, O at 2.38, O at 2.70 Å"}], "other_minima": [{"uncorrected_energy_over_this_in_hse06_ev": 0.53, "unpaired_electrons": 1, "carriers": "on or beside the defect"}], "unpaired_electrons_tried_in_either_method": [1], "starts": {"HSE06": 2, "r²SCAN": 13}, "largest_force_ev_per_angstrom": 0.017, "relaxed_positions_of_atoms_that_moved_over_0.15_angstrom": {"O3": [8.74, 2.72, 5.75], "O4": [5.57, 7.43, 10.87], "O5": [1.79, 8.74, 11.01], "O6": [0.5, 0.65, 5.44], "O9": [8.64, 3.44, 8.54], "O11": [2.67, 5.73, 9.81], "O14": [6.12, -0.06, 3.82], "O15": [3.46, 0.36, 0.32], "O16": [-0.02, 3.59, 5.47], "O17": [0.04, -0.68, 7.81], "O19": [1.69, 3.32, 3.11], "O20": [1.84, 9.05, 2.74], "O21": [0.94, 0.41, 2.38], "O22": [4.76, 2.92, 1.85], "O23": [2.87, 5.33, 6.98], "O27": [2.91, 2.32, 9.16], "O28": [9.54, 0.49, 3.35], "O29": [6.14, 1.03, 11.43], "O30": [5.39, 8.02, 3.35], "O31": [0.56, 2.46, -0.06], "O32": [1.18, 6.33, 2.0], "O33": [-0.67, 9.65, 4.14], "O34": [5.93, 2.56, 5.24], "O35": [0.02, 5.32, 11.1], "O41": [8.71, 3.3, -0.03], "O42": [-0.14, 5.17, 8.29], "O45": [5.7, 1.72, 8.43], "O46": [5.59, 4.19, 10.37], "O47": [6.72, 7.92, 6.32], "O50": [1.53, 7.87, 7.88], "O52": [2.98, 2.43, 6.13], "O53": [8.05, 9.13, 3.97], "O54": [7.78, 6.04, 8.51], "O55": [7.95, 9.35, 9.58], "O56": [3.56, 0.62, 3.21], "O57": [7.86, 3.23, 3.04], "O58": [9.02, 6.2, -0.28], "O59": [0.55, 6.37, 4.91], "O61": [9.29, 5.34, 5.97], "O62": [2.6, 4.09, 0.37], "O63": [9.66, 7.94, 6.23], "Y64": [1.24, 10.74, 4.07], "Y66": [7.77, 1.23, 4.54], "Y67": [0.54, 4.3, 1.35], "Y72": [11.18, 6.28, 6.62], "Y73": [5.79, 6.05, 9.3], "Y74": [9.65, 5.16, 9.65], "Y75": [4.49, 0.88, 5.16], "Y76": [7.5, 4.29, 6.76], "Y79": [2.0, 4.51, 5.08], "Y81": [4.68, 4.69, 0.48], "Y86": [10.37, 2.78, 7.23], "Y89": [1.97, 6.66, -0.02], "Y90": [10.53, 0.37, 10.24], "Y92": [7.16, 2.54, 10.06], "Y93": [9.68, 10.07, 5.6], "Y96": [4.17, 3.27, 7.69], "Y97": [4.22, 0.7, 9.99], "Y98": [1.3, 3.71, 9.99], "Y100": [8.32, 8.01, 7.94], "Y101": [5.99, 9.51, 4.84], "Y104": [-0.08, 7.74, 3.11], "Al105": [2.68, 6.54, 8.25]}}]}